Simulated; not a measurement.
{"series": "Core levels after a step on hydroxylated anatase TiO₂(001), with 4.7 terminal OH per nm²: a precursor of Si binds at O–H and loses Cl as HCl", "what_changes": "the rest of the precursor", "about": "These values are gathered from the members' own records, and the series may have further members that aren't given here. A pair of members is compared in the methods that have both. The methods disagree on it if two put it in opposite orders, each by more than any stated margin, and it's otherwise too close to tell if one is within that margin. Signs are counted likewise. A percentage is null where the mean size is within the margin. Agreement between methods doesn't show that they're right.", "quantities": [{"quantity": "Si 2p3/2 binding energy from the clean face's vacuum level, in eV", "methods_and_checks": ["Plane-wave PAW DFT in VASP 6.6.1, as the difference of total energies with and without a core hole, corrected on a surface for the hole's periodic images. Each functional takes the same structure, which r²SCAN+rVV10 in our DFT code relaxed, mostly from a learned potential's proposal. Each element's binding energies are tied to one measured line, so the functionals' agreement on their size shows little, and it's their changes between members that test them. The runs have a frozen core, and on our test molecules r²SCAN's 2p shifts of Al, Si, P and S were on average 6 to 7% larger than all-electron PySCF's, by up to 0.6 eV, and some metals' were off by as large a share or more. A small shift whose initial- and final-state parts nearly cancel can be off by a larger one. A member with unlike atoms of an element gives the sort that its note names. Unless the quantity names an element, that atom can be of another element from one member to the next, as the one that binds comes first. Outside metals each face has its own zero, its vacuum level, so a change of binding energy between faces includes that of their potentials, and spectra wouldn't show it as it stands. Members can differ in their site and coverage, and their own records have the known errors."], "members": [{"member": "SiCl₄", "note": "2p3/2 of Si in Cl3Si, bonded to 3 Cl, and to O of the surface; its sort is unchecked against measurements", "r²SCAN": 108.75, "HSE06": 108.86, "PBEsol": 108.51}, {"member": "SiH₂Cl₂", "note": "2p3/2 of Si in ClH2Si, bonded to 2 H and Cl, and to O of the surface; its own record has a doubt; its sort is unchecked against measurements", "r²SCAN": 107.32, "HSE06": 107.4, "PBEsol": 107.17}, {"member": "Si₂Cl₆", "note": "2p3/2 of Si in Cl5Si2, bonded to 2 Cl and Si, and to O of the surface; its own record has a doubt; its sort is unchecked against measurements", "r²SCAN": 107.75, "HSE06": 107.89, "PBEsol": 107.59}], "agreement": {"margin": 0.1, "all methods": {"on_each_member's_sign": {"agree": 3, "disagree": 0}, "on_each_pair's_order": {"agree": 3, "disagree": 0}}, "HSE06 against r²SCAN": {"on_each_member's_sign": {"agree": 3, "disagree": 0}, "on_each_pair's_order": {"agree": 3, "disagree": 0}, "mean_difference": 0.11, "mean_absolute_difference_as_percent_of_the_mean_size": 0.1, "mean_absolute_difference_in_changes_between_members_as_percent_of_their_mean_size": 4.2}, "PBEsol against r²SCAN": {"on_each_member's_sign": {"agree": 3, "disagree": 0}, "on_each_pair's_order": {"agree": 3, "disagree": 0}, "mean_difference": -0.183, "mean_absolute_difference_as_percent_of_the_mean_size": 0.2, "mean_absolute_difference_in_changes_between_members_as_percent_of_their_mean_size": 6.3}}}, {"quantity": "Cl 2p3/2 binding energy from the clean face's vacuum level, in eV", "methods_and_checks": ["Plane-wave PAW DFT in VASP 6.6.1, as the difference of total energies with and without a core hole, corrected on a surface for the hole's periodic images. Each functional takes the same structure, which r²SCAN+rVV10 in our DFT code relaxed, mostly from a learned potential's proposal. Each element's binding energies are tied to one measured line, so the functionals' agreement on their size shows little, and it's their changes between members that test them. The runs have a frozen core, and on our test molecules r²SCAN's 2p shifts of Al, Si, P and S were on average 6 to 7% larger than all-electron PySCF's, by up to 0.6 eV, and some metals' were off by as large a share or more. A small shift whose initial- and final-state parts nearly cancel can be off by a larger one. A member with unlike atoms of an element gives the sort that its note names. Unless the quantity names an element, that atom can be of another element from one member to the next, as the one that binds comes first. Outside metals each face has its own zero, its vacuum level, so a change of binding energy between faces includes that of their potentials, and spectra wouldn't show it as it stands. Members can differ in their site and coverage, and their own records have the known errors."], "members": [{"member": "SiCl₄", "note": "2p3/2 of Cl in Cl3Si, bonded to Si; its sort is unchecked against measurements", "r²SCAN": 205.58, "HSE06": 205.61, "PBEsol": 205.54}, {"member": "SiH₂Cl₂", "note": "2p3/2 of Cl in ClH2Si, bonded to Si; its own record has a doubt; its sort is unchecked against measurements", "r²SCAN": 205.11, "HSE06": 205.12, "PBEsol": 205.07}, {"member": "Si₂Cl₆", "note": "2p3/2 of Cl in Cl5Si2, bonded to Si; its own record has a doubt; its sort is unchecked against measurements", "r²SCAN": 205.32, "HSE06": 205.34, "PBEsol": 205.26}], "agreement": {"margin": 0.1, "all methods": {"on_each_member's_sign": {"agree": 3, "disagree": 0}, "on_each_pair's_order": {"agree": 3, "disagree": 0}}, "HSE06 against r²SCAN": {"on_each_member's_sign": {"agree": 3, "disagree": 0}, "on_each_pair's_order": {"agree": 3, "disagree": 0}, "mean_difference": 0.02, "mean_absolute_difference_as_percent_of_the_mean_size": 0.0, "mean_absolute_difference_in_changes_between_members_as_percent_of_their_mean_size": 4.3}, "PBEsol against r²SCAN": {"on_each_member's_sign": {"agree": 3, "disagree": 0}, "on_each_pair's_order": {"agree": 3, "disagree": 0}, "mean_difference": -0.0467, "mean_absolute_difference_as_percent_of_the_mean_size": 0.0, "mean_absolute_difference_in_changes_between_members_as_percent_of_their_mean_size": 4.3}}}, {"quantity": "shift from the substrate's own line, of a surface atom that the species has changed, in eV", "methods_and_checks": ["Plane-wave PAW DFT in VASP 6.6.1, as the difference of total energies with and without a core hole, corrected on a surface for the hole's periodic images. Each functional takes the same structure, which r²SCAN+rVV10 in our DFT code relaxed, mostly from a learned potential's proposal. Each element's binding energies are tied to one measured line, so the functionals' agreement on their size shows little, and it's their changes between members that test them. The runs have a frozen core, and on our test molecules r²SCAN's 2p shifts of Al, Si, P and S were on average 6 to 7% larger than all-electron PySCF's, by up to 0.6 eV, and some metals' were off by as large a share or more. A small shift whose initial- and final-state parts nearly cancel can be off by a larger one. A member with unlike atoms of an element gives the sort that its note names. Unless the quantity names an element, that atom can be of another element from one member to the next, as the one that binds comes first. Outside metals each face has its own zero, its vacuum level, so a change of binding energy between faces includes that of their potentials, and spectra wouldn't show it as it stands. Members can differ in their site and coverage, and their own records have the known errors."], "members": [{"member": "SiCl₄", "note": "1s of surface O bonded to Ti, and to Si of the species; its sort is unchecked against measurements", "r²SCAN": 1.23, "HSE06": 1.17, "PBEsol": 1.22}, {"member": "SiH₂Cl₂", "note": "1s of surface O bonded to Ti, and to Si of the species; its own record has a doubt; its sort is unchecked against measurements", "r²SCAN": 1.02, "HSE06": 0.94, "PBEsol": 1.02}, {"member": "Si₂Cl₆", "note": "1s of surface O bonded to Ti, and to Si of the species; its own record has a doubt; its sort is unchecked against measurements", "r²SCAN": 1.07, "HSE06": 1.0, "PBEsol": 1.06}], "agreement": {"margin": 0.1, "all methods": {"on_each_member's_sign": {"agree": 3, "disagree": 0}, "on_each_pair's_order": {"agree": 2, "disagree": 0, "too_close_to_tell": 1}}, "HSE06 against r²SCAN": {"on_each_member's_sign": {"agree": 3, "disagree": 0}, "on_each_pair's_order": {"agree": 2, "disagree": 0, "too_close_to_tell": 1}, "mean_difference": -0.07, "mean_absolute_difference_as_percent_of_the_mean_size": 6.3, "mean_absolute_difference_in_changes_between_members_as_percent_of_their_mean_size": 9.5}, "PBEsol against r²SCAN": {"on_each_member's_sign": {"agree": 3, "disagree": 0}, "on_each_pair's_order": {"agree": 2, "disagree": 0, "too_close_to_tell": 1}, "mean_difference": -0.00667, "mean_absolute_difference_as_percent_of_the_mean_size": 0.6, "mean_absolute_difference_in_changes_between_members_as_percent_of_their_mean_size": 4.8}}}]}